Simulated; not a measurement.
{"formula": "Sb4O5Cl2", "space_group": "P2_1/c", "property": "large polarons", "method": {"name": "r²SCAN+rVV10, by Fröhlich's model and Feynman's solution of it, from the band masses, the Born charges and the vibrations at Γ, with the response to a field in r²SCAN", "program": "dft", "known_error": "In our tests on six simple semiconductors and halides, the electrons' coupling lay within 20% of the value that follows from measurements in five (listed by Devreese, arXiv:cond-mat/0004497) and was half of it in CuCl (whose measured phonon we took from memory), and holes, edges of d or f bands and compounds of Pb, Bi or Po weren't tested."}, "notes": ["Spin–orbit coupling is left out. Where an edge is made of the levels of Sb, other than s levels, it can change that carrier's mass severalfold, and the other values change with the mass.", "Masses are in electron masses, at the polar phonons' energy from each band edge, and α is the Fröhlich coupling. The model leaves out short-range forces, which can trap a carrier whatever its α.", "Here k is in the reciprocal vectors of the cell that is given.", "The remaining notes are on the crystal's structure and ground state.", "The gap in r²SCAN+rVV10 is typically 20 to 30% too narrow, by our tests.", "With spin–orbit coupling a gap in r²SCAN+rVV10 is usually too narrow, so it needn't be nearer the real one than the gap without."], "caution": "Some of these results are doubtful; see the notes after them.", "values": {"electron_frohlich_coupling": null, "electron_polaron_binding_meV": null, "electron_polaron_mass_m_e": null, "hole_frohlich_coupling": null, "hole_polaron_binding_meV": null, "hole_polaron_mass_m_e": null, "mean_longitudinal_polar_phonon_meV": null}, "structure": {"cell": {"a": 6.246, "b": 5.135, "c": 13.42, "beta": 98.51}, "sites": [["Sb", "4e", 0.1874, 0.223, 0.5536], ["Sb", "4e", 0.2074, 0.6143, 0.8001], ["O", "2a", 0, 0, 0], ["O", "4e", 0.0708, 0.0072, 0.4186], ["O", "4e", 0.0728, 0.1632, 0.2098], ["Cl", "4e", 0.4879, 0.2073, 0.885]], "relaxed_in": "r²SCAN+rVV10", "starting_structure": "a measured one from the Crystallography Open Database"}, "ground_state": {"method": "r²SCAN+rVV10", "program": "dft", "energy_above_hull_meV_per_atom": 0, "magnetic_order": "none"}, "notes_on_the_results": {"notes": ["A polar vibration is so soft that the coupling depends on small errors in the forces. The lowest polar one lies at 11 cm⁻¹, and its kinetic energy is 57% O, 24% Cl and 19% Sb. Adding (2.5 meV)² to the square of each vibration's energy changes the coupling by more than our limit of 8%.", "ε∞ is 4.76 and ε₀ is too large to be sure of, and 1/ε∞ − 1/ε₀, as a mean over directions, is 0.173. The longitudinal polar modes that screen most lie between 11 and 88 meV. One mean stands for them only roughly. Of all this, only ε∞ counts as a value.", "Electrons, at the zone-boundary point k = (0.5, 0, 0): the conductivity mass is 1.2, and α uses ⟨√m⟩² = 1.6, over 2 bands. Summed over the polar modes, α is 4.72, and with a mean phonon of 34 meV the length √(ħ/2mω) is 8.5 Å. The polaron is bound by 172 meV, and its mass is 12. With the band's anisotropy, the coupling is taken to add to the polaron's mass as α = 6.48 would in a round band. The bands' mixing, which is left out, would make the polaron heavier. By direction and band, the masses run from about 0.40 to 4.6 or more, so one mass stands for them only roughly. The polaron's mass is unsure, since at so strong a coupling it rises steeply with any error in α, and the carrier may trap itself. None of these numbers for the electrons counts as a value, since they rest on that soft vibration.", "Holes, at Γ: the conductivity mass is 0.57, and α uses ⟨√m⟩² = 0.58. Summed over the polar modes, α is 2.92, and with a mean phonon of 34 meV the length √(ħ/2mω) is 14.0 Å. The polaron is bound by 103 meV, and its mass is 1.1. None of these numbers for the holes counts as a value, since they rest on that soft vibration.", "The lowest vibration at Γ, at 11 cm⁻¹, is too near zero to tell whether the crystal would distort."]}, "run_times": {"this_property": ["r²SCAN+rVV10 finite-difference Γ-point phonons with their ground state (22 atoms, 24 k-points): 4.3 min on 16 vCPUs (Intel Xeon).", "r²SCAN DFPT permittivity and Born charges with their ground state (22 atoms, 24 k-points, further k-points of its own for the field's response): 33 s on 16 vCPUs (AMD EPYC).", "r²SCAN+rVV10 single point with band energies, 3 runs (22 atoms, 24 k-points): from 7 s (bands at 15 k-points) to 26 s (bands at 105 k-points) on 16 vCPUs, summing to 58 s.", "Together these used 94 vCPU-minutes."]}}